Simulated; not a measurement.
{"formula": "Ca4Al6O13", "space_group": "I-43m", "property": "core-level shift in X-ray photoemission", "of": {"line": "Al 2p", "reference": "aluminium, in space group 225"}, "method": {"name": "r²SCAN without spin–orbit coupling, with a core electron taken out of one atom in a supercell of 46 atoms, and the valence electrons relaxed (ΔSCF). Our own script subtracts the reference crystal's result", "program": "VASP 6.6.1, with our DFT code and pydefect 0.10.1 for a charged supercell's images", "known_error": "In our tests on 16 lines of oxides with a gap, 11 shifts were 0.4 to 1.5 eV above the measured ones, by 1.1 on average, and the others, which were Ti's and those of the narrow-gap Bi₂O₂Se, were up to 0.8 below them."}, "notes": ["The hole leaves the supercell charged. The screening part includes a correction of +0.89 eV for its periodic images, with the electrons' permittivity of 2.6 that our DFT code gives in r²SCAN.", "Where Al is bonded to oxygen or fluorine, as here, its line is less sure than usual. In our tests on oxides, a second code's shifts differed from VASP's by 0.3 to 0.5 eV.", "Counted from the valence band's top, as the known error's measurements of such crystals are too, a shift tells as much of that top as of the atom's charge. Counted from the Fermi level, as most spectra are, the line would lie higher by up to that top's real distance from the conduction band. The top is r²SCAN's, whose error differs between kinds of state, so a small shift between two crystals with unlike tops may be the functional's.", "A positive shift is a higher binding energy than the reference's. The initial-state part is from the level's depth in the ground state, and the screening part is positive where the hole is screened less well than in the reference. Satellites, vibrations and surfaces are left out.", "The level's depth is from the crystal's own cell, and the screening part from two runs of the supercell with the same settings, with the hole and without. There the hole's atom is a species of its own, and the others may have softer PAW files.", "The reference was calculated at its measured structure.", "The remaining notes are on the crystal's structure and ground state.", "The gap in r²SCAN is typically 20 to 30% too narrow, by our tests."], "caution": "The crystal's structure or ground state is in some doubt; see the notes after the results.", "structure": {"cell": {"a": 8.794}, "sites": [["Ca", "8c", 0.1538, 0.1538, 0.1538], ["Al", "12d", 0.25, 0.5, 0], ["O", "2a", 0, 0, 0], ["O", "24g", 0.1396, 0.1396, 0.41]], "relaxed_in": "r²SCAN", "starting_structure": "a calculated one from the Materials Project"}, "values": {"binding_energy_from_the_valence_band_top_eV": 70.92, "binding_energy_shift_eV": -1.78, "initial_state_part_eV": -4.54, "screening_part_eV": 2.76, "counted_from": "the valence band's top", "reference_counted_from": "the Fermi level"}, "ground_state": {"method": "r²SCAN", "program": "our DFT code", "energy_above_hull_meV_per_atom": 38, "magnetic_order": "none"}, "notes_on_the_results": {"notes": ["The remaining notes are on the crystal's structure and ground state.", "Learned potentials relaxed some other structures of this formula and put them higher, and DFT didn't calculate them, so one may still be lower."]}, "run_times": {"this_property": ["Our DFT code, r²SCAN DFPT permittivity and Born charges with their ground state (23 atoms, 3×3×3 k-mesh): 48 s on 16 vCPUs (Intel Xeon).", "pydefect, image-charge correction: 2 s on 4 vCPUs (AMD EPYC).", "Its runs, timed or not, include those on its reference."]}}